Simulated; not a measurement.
{"formula": "Co4Pt3", "space_group": "I4/mmm", "property": "optical response and colour of a metal", "method": {"name": "r²SCAN", "program": "dft", "known_error": "In our tests on 21 metals, its reflectance near 633 nm missed the measured one by 4 percentage points in the median, but by 19 to 28 in copper, TiN and AuAl₂, and in an earlier test by 38 in VN."}, "notes": ["The spectrum is that of independent particles, without local fields or spin–orbit coupling. The free electrons' damping isn't calculated, but taken as 0.1 eV. The transitions between bands are smeared by 0.1 eV, and their lifetimes, which would smooth peaks and dips, are left out.", "A reflectance is a flat surface's at normal incidence, and the colour is that of its mirror reflection in daylight. They and ε are means over polarisations. The film is free-standing and has that mean ε, and the sunlight is AM1.5G. The sphere is far smaller than the wavelength, and a value for a range is a mean over photon energy.", "These are the figures of the magnetic order that is given, and can change much with that order. The plasma energy and colour can be far off if the moments are false.", "The lowest plasmon is taken as the first energy at which ε₁ rises through zero with an ε₂ under 2, or under 5 if that zero is sharp. The strongest peak of energy loss can lie far higher. Over 8 eV ε₁ often grazes zero, so the plasmon can be many eV wide, and another zero could have counted. Its energy hasn't been tested against measurement.", "The remaining notes are on the crystal's structure and ground state.", "r²SCAN puts the magnetic metals Cr, Fe and Co too low in energy beside many of their compounds, so one that has been made can seem unstable, most of all where that element is among its competing phases.", "r²SCAN can give a metal moments that are too large, or that the real one lacks, and can choose the wrong order."], "values": {"unscreened_plasma_energy_of_free_electrons_eV": 6.85, "least_unscreened_plasma_energy_over_polarisations_eV": 5.53, "polarisation_of_plasmon_and_onset": "across c", "lowest_plasmon_eV": 23.03, "interband_onset_eV": null, "reflectance_percent": {"450 nm": 65, "550 nm": 71, "633 nm": 71, "650 nm": 71}, "permittivity_at_633_nm": {"ε1": -17, "ε2": 26}, "interband_ε2": {"0.5 eV": 82, "0.75 eV": 51, "1 eV": 50, "1.25 eV": 44, "1.5 eV": 33, "2 eV": 24, "3 eV": 12, "5 eV": 5.7}, "plasmonic_quality_−ε1/ε2_at_633_nm": 0.65, "colour_CIELAB": {"L*": 87, "a*": -1, "b*": 5, "C*": 5}, "sunlight_absorbed_by_an_opaque_piece_percent": 26, "daylight_through_a_10_nm_film_percent": 18, "width_of_hyperbolic_range_eV": 0.0, "absorption_of_a_small_sphere_in_water_um2_per_um3": {"400 to 700 nm": 13, "700 to 1350 nm": 2.8}, "mean_interband_ε2_from_800_to_2500_nm": 49}, "structure": {"cell": {"a": 2.675, "c": 25.184}, "sites": [["Co", "4e", 0, 0, 0.1354], ["Co", "4e", 0, 0, 0.4263], ["Pt", "2a", 0, 0, 0], ["Pt", "4e", 0, 0, 0.2924]], "relaxed_in": "r²SCAN", "starting_structure": "a calculated one from the Alexandria database"}, "ground_state": {"method": "r²SCAN", "program": "dft", "energy_above_hull_meV_per_atom": 71, "magnetic_order": "ferromagnetic"}, "notes_on_the_results": {"notes": ["The free electrons' plasma energy is 6.85 eV (7.4 across c and 5.5 along c). The plasmon is given for light polarised across c, where the crystal conducts best. That polarisation's ε₁ first rises through zero at 7.46 eV, but with an ε₂ of 4.2 that is too damped to count as a plasmon. With such a loss a zero counts only if its width is under a fifth of its energy, and this one's width is 4.72 eV. The lowest zero that is sharp, or has little loss, is the plasmon at 23.03 eV.", "For light polarised across c, the ε₂ of the transitions between bands is already over 1 at 0.3 eV, the lowest energy that is looked at, so no onset is given. A clear window, in which it stays under 1 just above the plasmon, is looked for only where the plasmon lies under 5 eV.", "The absorption of a small sphere of it in water has no strong, clear peak between 0.5 and 5 eV, but rises to 94 μm² per μm³ by 5 eV. The sphere's plasmon needs ε₁ near −3.5 and a small ε₂."]}, "run_times": {"this_property": ["r²SCAN single point with independent-particle optics (7 atoms, 968 k-points, 65 empty bands, spin-polarised): 36 min on 4 vCPUs (AMD EPYC)."]}}